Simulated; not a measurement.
{"formula": "Ni2MnAl", "space_group": "Fm-3m", "property": "phonon-limited electrical resistivity", "method": {"name": "An attempt at harmonic phonons and their coupling to each spin's electrons by linear response in PBEsol, without spin–orbit coupling", "program": "dft", "known_error": "It leaves out magnons and disorder of the spins, and in our tests it gave 0.24 to 0.79 times the measured resistivities of seven magnets that are ordered at 300 K, and Fe's current a polarisation of 21%, against 77% measured in a film (arXiv:2412.20531)."}, "notes": ["It's in PBEsol since we don't run r²SCAN's linear response on magnets.", "The remaining notes are on the crystal's structure and ground state.", "r²SCAN can give a metal moments that are too large, or that the real one lacks, and can choose the wrong order."], "structure": {"cell": {"a": 5.766}, "sites": [["Ni", "8c", 0.25, 0.25, 0.25], ["Mn", "4a", 0, 0, 0], ["Al", "4b", 0.5, 0.5, 0.5]], "relaxed_in": "r²SCAN", "starting_structure": "a calculated one from the Materials Project"}, "values": {"resistivity_300K_microohm_cm": null}, "measured": ["The measured Curie temperature of its Mn atoms is about 375 K (quoted by Samanta et al., Journal of Physics D: Applied Physics, 2020)."], "ground_state": {"method": "r²SCAN", "program": "dft", "energy_above_hull_meV_per_atom": 0, "magnetic_order": "ferromagnetic"}, "notes_on_the_results": {"notes": ["No value is given. In PBEsol it has an imaginary harmonic phonon, of 1.3i meV at q = (0.33, 0.33, 0) in the reciprocal axes of the cell that is given, which is small enough to be an error of the meshes or the functional. In that phonon, Ni has 56% of the atoms' mean square displacement, Al 23% and Mn 21%. Of the mean square motion between Ni and its nearest neighbours (Al and Mn), 1% is along the bonds and the rest across them. There were 5 runs, in which the phonons' mesh, the k-points and the Fermi surface's mesh stood for supercells of the following widths. At 12, 36 and 97 Å, some phonons came out imaginary between the calculated wavevectors. At 16, 32 and 113 Å, the same happened. At 20, 40 and 113 Å, the same happened. At 24, 48 and 113 Å, a calculated phonon was imaginary, at 1.3i meV. At 24, 73 and 113 Å, the same happened. For the linear response, the crystal was first relaxed again in PBEsol, where its volume is 2.8% smaller. The moments within its atoms' spheres are 18% below the ground state's, and its net moment is 4.00 μB per formula unit, against the ground state's 4.79."]}, "run_times": {"this_property": ["PBEsol single point (4 atoms, 6×6×6 k-mesh, spin-polarised): 4 s on 4 vCPUs (Intel Xeon 6975P-C).", "PBEsol relaxation, 2 runs (4 atoms, spin-polarised): 5 s (9×9×9 k-mesh, 6 steps) and 10 s (17×17×17 k-mesh, 5 steps) on 4 vCPUs (AMD EPYC).", "PBEsol DFPT electron–phonon coupling with its ground state and Boltzmann resistivity, stopped early after an imaginary phonon, 2 runs (4 atoms, spin-polarised): 4.4 min (9×9×9 k-mesh, 3×3×3 q-mesh) and 7.3 min (8×8×8 k-mesh, 4×4×4 q-mesh) on 16 vCPUs (AMD EPYC).", "PBEsol DFPT electron–phonon coupling with its ground state and Boltzmann resistivity, stopped early after an imaginary phonon, 3 runs (4 atoms, spin-polarised): from 13 min (10×10×10 k-mesh, 5×5×5 q-mesh) to 95 min (18×18×18 k-mesh, 6×6×6 q-mesh) on 60 vCPUs (Intel Xeon), summing to 2.2 h.", "Together these used 134 vCPU-hours."]}}